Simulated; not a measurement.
{"film": "amorphous InGaZnO₄ (cooled at 270 K/ps)", "defect": "one added H", "method": "Plane-wave PAW DFT in VASP 6.6.1, with the potentials In_d, Ga_d_GW, Zn, O and H, at 450 eV, in a periodic amorphous cell of about 72 metal atoms, made self-consistent at the one k-point (¼, ¼, ¼). Each run begins with a rough one in PBEsol, which in a charged cell gives a BRMIX warning, as it starts from neutral atoms. Every run is a single point at a structure that r²SCAN relaxed in our DFT code, in a cell that a learned potential had quenched. A defect's structure is a minimum from a search about one site. It needn't be the lowest there, nor its charge the stable one. The cell has one defect for about 100 O, and a uniform background cancels any charge. Its O are matched to the perfect film's by the least movement, which also names any vacant site, and a distance from the defect is from the nearest of that site and its H. r²SCAN and LAK are meta-GGAs, and HSE06 is a screened hybrid. A shift is a core electron's binding energy, as XPS sees it, less its element's mean in the perfect cell. An initial-state shift has no hole, and is that of the depth of r²SCAN's 1s level, for the metals too. A shift with the hole comes from the cost in total energy of taking an electron from one atom's O 1s, In 3d, Ga 2p or Zn 2p shell and out of the cell, while the valence electrons relax, without spin, and the atoms and the other core electrons are held. That cost less the 1s level's depth is set against its mean over eight O, or two atoms of that metal, drawn at random from the perfect cell, and the difference is added to the initial-state shift. A defect's cell is aligned with the perfect one on the levels of the half of the atoms that lie furthest from the defect. The atoms described are any hydroxyl's O, the nearest metal to any H on metal and, where electrons are trapped, the nearby metal or pair of metals whose spheres gain most s electrons in r²SCAN. Beside an H, those must also match the metals that hold the electrons in our DFT code. If that leaves no O or no metal, the most changed one is added, which is that within 4 Å whose 1s level the defect moves most, up or down. In, Ga and Zn count as bonded to O within 2.65, 2.35 and 2.5 Å, and to H within 2.45, 2.2 and 2.25, and H to O within 1.3.", "film's_making": "The film is modelled by 8 cubic, periodic and stoichiometric cells of 168 atoms, with no surface and no hydrogen of their own. A learned potential cooled each from a melt, at 270 K/ps from 1,900 to 700 K, at no pressure. r²SCAN relaxed the cells to zero pressure, though a cube keeps a shear stress of about 1 GPa, and aged them: it put a vacancy (neutral, and +2) or a proton at each O, or a hydride beside each metal atom, relaxed, undid that and relaxed again, and kept any form that was over 0.04 eV lower with no O–O or metal–metal bond. A wider search can still find lower ones. A sputtered or ALD film isn't made so, and its structure may differ.", "known_errors": "An initial-state shift can have the wrong sign beside a defect: in our first 450 or so defects, r²SCAN's hole added 0.4 to 1.0 eV at a hydroxyl, and took 0.3 to 1.0 eV from a metal with trapped electrons, 0.2 ± 0.1 from a hydride's metal and 0.1 ± 0.2 from an O beside a vacancy. Beside a charged defect that was alone, with no free carriers, the shifts would be roughly 0.2 eV higher for each positive charge and lower for each negative one, which can be 100% of them, and that isn't added. The few drawn atoms leave the zero of the shifts with a hole unsure by about 0.04 eV, or 8% of a shift of 0.5 eV. In five defects' cells, a cutoff of 600 eV or four k-points moved r²SCAN's shifts by at most 0.01 eV, or 2% of their mean size. Between gases, such shifts were within about 5% of those of PySCF with all electrons, though each metal had only two or three gases. No larger cell was tried, and no second code has repeated a film.", "lab_check": "Against hydroxyls' measured O 1s shifts in eight crystalline hydroxides and oxyhydroxides, r²SCAN's were 14% (0.16 eV) off on average, mostly too small, which passes our bar of 25%. LAK's and HSE06's were 12% off. In amorphous InGaZnO₄, ZnGa₂O₄ and ZnAl₂O₄, seven separations of O 1s from a metal's line, less the same in that metal's own oxide, were 92% (0.23 eV) off in r²SCAN, which misses that bar, though the sources themselves scatter by 0.1 to 0.3 eV. The shifts of metal–metal bonds in GaSe and InSe had the right sign and were 33% too small, but are too few for a test. No shift at a vacancy or a hydride was checked.", "series": "XPS shifts: added H atoms in amorphous InGaZnO₄ (cooled at 270 K/ps)", "cell": {"name": "cell 5, site 122", "atoms_with_no_defect": "In24 Ga24 Zn24 O96", "side_Å": 12.91, "film's_density_g/cm³": 5.75}, "charge": "−1", "hydrogen_is": "a hydroxyl", "atoms_within_4_Å_of_the_defect_or_described_below,_by_their_numbers_in_this_cell,_xyz_in_Å": "H 168: 0.00 0.00 0.00; O 88: -0.26 0.64 0.68; O 75: 0.68 -0.53 -1.78; Ga 27: 1.15 1.76 1.33; Zn 62: -1.40 2.04 -0.79; O 110: -2.00 0.42 -1.61; Ga 24: 1.81 0.96 -1.60; O 72: 2.43 1.07 0.15; In 0: -1.51 -0.22 2.33; O 117: 0.52 2.30 -1.61; O 105: -2.53 -1.32 0.97; Ga 44: -0.92 -0.33 -2.87; Ga 42: 1.69 -2.09 -1.88; Zn 48: -1.80 -2.98 0.41; O 131: -0.01 -1.06 3.41; O 122: 1.68 1.15 2.93; O 95: 0.54 3.42 1.00; O 106: -1.84 1.83 2.55; In 9: -3.58 -0.44 -0.59; In 20: 2.06 -0.95 3.04; O 156: 3.37 -1.31 -1.69; In 1: -1.64 -3.45 -2.04", "about_this_form": ["Its H is bonded as at charge +1, and metals nearby trap the two further electrons. Except in Ga-rich films with no In, such forms nearly always lie over their site's form at +1 in HSE06, even with the Fermi level at the conduction edge.", "The film doesn't go back once this defect is undone, so its changes include a lasting rearrangement."], "atoms": [{"line": "O 1s of atom 88", "is": "a hydroxyl's O", "neighbours_(and_how_many_O_each_metal_has)": "Ga at 1.91 Å (4 O), In at 2.24 Å (5 O), Zn at 2.33 Å (5 O); H at 0.973 Å", "from_the_defect_Å": 0.97, "in_the_perfect_film": "Ga at 1.86 Å (4 O), Zn at 1.94 Å (4 O), In at 2.08 Å (4 O)", "moved_from_there_Å": 0.52, "initial-state_shift_in_r²SCAN_eV": 1.15, "of_which_the_change_from_the_perfect_film_eV": 1.76, "shift_with_the_hole_eV": {"r²SCAN": 1.96, "LAK": 2.08, "HSE06": 1.99}}, {"line": "In 3d of atom 1", "is": "a metal with a share of the trapped electrons", "neighbours": "O at 2.09, 2.23, 2.31 and 2.59 Å; nearest metal Zn at 2.50 Å", "from_the_defect_Å": 4.33, "in_the_perfect_film": "O at 2.08, 2.13, 2.17, 2.30, 2.37 and 2.45 Å; nearest metal Zn at 3.14 Å", "moved_from_there_Å": 0.15, "s_electrons_gained_in_r²SCAN": 0.25, "initial-state_shift_in_r²SCAN_eV": 0.14, "of_which_the_change_from_the_perfect_film_eV": -0.29, "shift_with_the_hole_eV": {"r²SCAN": -0.41, "LAK": -0.41, "HSE06": -0.47}}, {"line": "Zn 2p of atom 48", "is": "a metal with a share of the trapped electrons", "neighbours": "O at 1.89, 1.94 and 2.07 Å; nearest metal In at 2.50 Å", "from_the_defect_Å": 3.5, "in_the_perfect_film": "O at 1.90, 1.94, 1.96 and 2.01 Å; nearest metal In at 2.85 Å", "moved_from_there_Å": 1.45, "s_electrons_gained_in_r²SCAN": 0.07, "initial-state_shift_in_r²SCAN_eV": 0.38, "of_which_the_change_from_the_perfect_film_eV": 0.78, "shift_with_the_hole_eV": {"r²SCAN": -0.35, "LAK": -0.47, "HSE06": -0.43}}], "other_atoms_within_4_Å": {"columns": "the atom (and its neighbours), its distance from the defect in Å, its initial-state shift in r²SCAN, and the change in that from the perfect film, in eV", "rows": ["O 75 (Ga3) 1.98 1.29 0.69", "Ga 27 (4 O) 2.49 0.50 0.45", "Zn 62 (5 O, was 4 O) 2.60 0.51 0.50", "O 110 (InGaZn) 2.60 0.02 -0.02", "Ga 24 (4 O) 2.60 0.56 0.33", "O 72 (Ga3) 2.66 0.80 0.21", "In 0 (5 O, was 4 O) 2.79 -0.17 0.09", "O 117 (InGa2Zn) 2.85 0.70 0.15", "O 105 (In2Zn) 3.01 -0.44 0.34", "Ga 44 (4 O) 3.03 0.22 0.31", "Ga 42 (4 O) 3.28 0.09 0.06", "O 131 (In2Zn) 3.57 -0.56 -0.21", "O 122 (InGa2) 3.57 0.54 0.17", "O 95 (InGa2, was Ga3) 3.60 0.39 0.24", "O 106 (In2Zn) 3.64 -0.45 -0.23", "In 9 (5 O) 3.65 -0.33 -0.09", "In 20 (5 O) 3.79 0.36 0.00", "O 156 (InGa2) 3.99 0.35 0.07"]}, "initial-state_shifts_in_r²SCAN_of_the_cell's_95_O_other_than_a_hydroxyl's": {"mean_change_from_the_perfect_film_of_the_10_within_4_Å_eV": 0.14, "greatest_eV": {"here": 1.29, "at_the_same_sites_in_the_perfect_film": 0.98}, "number_over_+0.8_eV": {"here": 4, "at_the_same_sites_in_the_perfect_film": 1}}, "rough_addition_to_the_shifts_beside_the_defect_if_it_were_alone,_with_no_background_or_free_carriers,_as_a_point_charge_in_the_film's_calculated_static_permittivity_eV": -0.22, "mean_seconds_for_one_hole_on_16_vCPUs,_with_the_last_two_starting_from_r²SCAN's_orbitals": {"the start in PBEsol": 210, "r²SCAN": 399, "LAK": 427, "HSE06": 2587}, "run_times": ["r²SCAN ground state, with core levels and field gradients, in VASP, 2 runs (168 to 169 atoms): 433 to 610 s each on 16 vCPUs (AMD EPYC, Intel Xeon).", "single points with a core hole in r²SCAN, then LAK, then HSE06, in VASP, 3 runs (169 atoms): 3,187 to 3,973 s each on 16 vCPUs (AMD EPYC).", "LAK ground state, with core levels and field gradients, in VASP (169 atoms): 792 s on 16 vCPUs (Intel Xeon).", "HSE06 ground state, with core levels and field gradients, in VASP (169 atoms): 3,278 s on 16 vCPUs (AMD EPYC)."]}